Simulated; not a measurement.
{"formula": "ZrCuSiP", "space_group": "P4/nmm", "property": "surface energy and work function", "of": {"face": "(1 0 0)", "termination": "ZrCuSiP, with ZrCuSiP at 1.79 Å beneath it as cut"}, "method": {"name": "r²SCAN on a slab", "program": "dft", "known_error": "In our r²SCAN tests, work functions were 0.2 eV too low on average and up to 0.7 (37 faces of 16 crystals), and five elements' mean surface energies within 21% of measurement; compounds' are untested."}, "notes": ["The surface stress is rough: in our test on one face of a metal, it went from 0.8 to 1.9 N/m with the mesh and the thickness.", "The cut breaks 11.8 Zr–P (2.71 Å), 5.9 Cu–Cu (2.53 Å), 5.9 Cu–P (2.41 Å), 5.9 Si–Si (2.53 Å), 5.9 Zr–Cu (3.14 Å), 5.9 Zr–Si (2.82 Å) and 5.9 Zr–Zr (3.58 Å) bonds per nm², for the two new faces together.", "The slab is bare and stoichiometric. A learned potential (PET-OMat) chose its cut and starting positions, from which r²SCAN relaxed it. A reconstruction may have been missed, and no other thickness was tried."], "values": {"surface_energy_J_per_m2": 1.93, "work_function_eV": 4.63, "tensile_surface_stress_averaged_over_directions_N_per_m": 1.0, "outer_atoms_move_out_from_slab_middle_A": {"Zr": -0.2, "Cu": -0.12, "Si": -0.06, "P": 0.09}}, "structure": {"origin_choice": 2, "cell": {"a": 3.578, "c": 9.511}, "sites": [["Zr", "2c", 0.25, 0.25, 0.2714], ["Cu", "2a", 0.75, 0.25, 0], ["Si", "2b", 0.75, 0.25, 0.5], ["P", "2c", 0.25, 0.25, 0.831]], "relaxed_in": "r²SCAN", "starting_structure": "a calculated one from the Materials Project", "slab": {"atoms": 24, "thickness_A": 10.7, "surface_cell": {"a": 3.58, "b": 9.51, "gamma": 90.0}}}, "ground_state": {"method": "r²SCAN", "program": "dft", "energy_above_hull_meV_per_atom": 18, "magnetic_order": "none"}, "run_times": {"this_property": ["The learned potential PET-OMat, first guess at the structure, which DFT may not use (8 atoms): 9 s on 4 vCPUs (Intel Xeon).", "The learned potential PET-OMat, screening and relaxations of candidate slabs, 3 runs (at most 112 atoms): from 21 s (1 face) to 2.4 min (12 faces) on 16 vCPUs, summing to 3.1 min.", "r²SCAN relaxation in a fixed cell, 3 runs (cell with vacuum): from 73 s (16 atoms, 121 k-points, 6 steps) to 4.8 min (40 atoms, 32 k-points, 5 steps) on 16 vCPUs (Intel Xeon), summing to 10 min.", "r²SCAN single point, 3 runs (cell with vacuum): from 28 s (16 atoms, 256 k-points) to 89 s (40 atoms, 66 k-points) on 16 vCPUs, summing to 2.9 min.", "r²SCAN single point, 3 runs (8 atoms): from 28 s (1,792 k-points) to 2.8 min (1,980 k-points) on 4 vCPUs, summing to 4.2 min.", "Together these used 4.6 vCPU-hours.", "These runs were for 3 cuts of its faces together."]}}